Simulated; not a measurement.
{"formula": "CaCuZn2", "space_group": "R3m", "property": "plasma frequency and Fermi velocity", "method": {"name": "r²SCAN", "program": "The DFT code and BoltzTraP2 26.3.1", "known_error": "In our tests on 28 metals, its plasma frequencies missed the measured ones by 13% in the median and were mostly too high, most of all in the magnets Fe and FeSn, at 1.7 and 2.6 times the measured."}, "notes": ["BoltzTraP2 interpolated the bands from 299 irreducible k-points. The sums over the Fermi surface are at 300 K, without spin–orbit coupling. The plasma frequency is Drude's, unscreened. All electrons are taken to have one mean free path λ, which isn't calculated. Correlations that make electrons heavier are left out."], "values": {"plasma_frequency_eV": 6.54, "rms_fermi_velocity_1e5_m_per_s": 8.78, "resistivity_times_mean_free_path_1e-16_ohm_m2": 10.8, "lowest_plasma_frequency_eV": 4.25, "highest_plasma_frequency_eV": 7.42, "resistivity_times_mean_free_path_along_best_axis_1e-16_ohm_m2": 8.79, "resistivity_times_mean_free_path_along_worst_axis_1e-16_ohm_m2": 20.2}, "structure": {"cell": {"a": 4.243, "c": 15.136}, "sites": [["Ca", "3a", 0, 0, 0], ["Cu", "3a", 0, 0, 0.1919], ["Zn", "3a", 0, 0, 0.5136], ["Zn", "3a", 0, 0, 0.8056]], "relaxed_in": "r²SCAN", "starting_structure": "a calculated one from the Alexandria database"}, "ground_state": {"method": "r²SCAN", "program": "dft", "energy_above_hull_meV_per_atom": 40, "magnetic_order": "none"}, "notes_on_the_results": {"notes": ["The plasma frequency is 7.42 eV in the ab plane and 4.25 along c, with a root mean square of 6.54. On their own k-mesh, these sums have 0.42 states per eV and atom at the Fermi level.", "The resistivity times λ is 8.79 × 10⁻¹⁶ Ω m² in the ab plane and 20.2 along c, with a harmonic mean of 10.8.", "The remaining notes are on the crystal's structure and ground state.", "Another structure of this formula, one from Alexandria in space group Cmcm, lies 16 meV per atom below the crystal."]}, "run_times": {"this_property": ["r²SCAN single point with band energies, 3 runs (4 atoms, 675 k-points): from 16 s (bands at 133 k-points) to 19 s (bands at 299 k-points) on 4 vCPUs, summing to 53 s.", "BoltzTraP2, band interpolation and Boltzmann transport, 2 runs (4 atoms, 3 bands): 6 s (133 irreducible k-points) and 7 s (299 irreducible k-points) on 4 vCPUs (AMD EPYC).", "Together these used 4.4 vCPU-minutes."]}}